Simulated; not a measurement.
{"formula": "SiC", "space_group": "P3m1", "property": "band gap", "method": {"name": "HSE06, without phonons or spin–orbit coupling, but for the values that name the coupling", "program": "our DFT code", "known_error": "In our tests on 150 semiconductors to which it gave 1 to 4 eV, HSE06 missed the measured gap by 0.3 eV on average, and was up to about 1 eV too narrow in ionic ones."}, "notes": ["HSE06's band edges were sought on its k-mesh, at points where the ground state's bands lie at or near their edges, and where its own levels pointed to a narrower gap. So a place that symmetry doesn't fix is usually taken from those bands, and is only rough.", "Coordinates of k are in the reciprocal axes of the conventional cell."], "caution": "The crystal's structure or ground state is in some doubt; see the notes after the results.", "structure": {"cell": {"a": 3.078, "c": 47.85}, "sites": [["Si", "1a", 0, 0, 0], ["Si", "1a", 0, 0, 0.1053], ["Si", "1a", 0, 0, 0.2106], ["Si", "1a", 0, 0, 0.3159], ["Si", "1a", 0, 0, 0.5264], ["Si", "1a", 0, 0, 0.6842], ["Si", "1a", 0, 0, 0.8947], ["Si", "1b", "1/3", "2/3", 0.0527], ["Si", "1b", "1/3", "2/3", 0.2632], ["Si", "1b", "1/3", "2/3", 0.4211], ["Si", "1b", "1/3", "2/3", 0.6316], ["Si", "1b", "1/3", "2/3", 0.7368], ["Si", "1b", "1/3", "2/3", 0.8421], ["Si", "1c", "2/3", "1/3", 0.1579], ["Si", "1c", "2/3", "1/3", 0.3684], ["Si", "1c", "2/3", "1/3", 0.4737], ["Si", "1c", "2/3", "1/3", 0.579], ["Si", "1c", "2/3", "1/3", 0.7895], ["Si", "1c", "2/3", "1/3", 0.9474], ["C", "1a", 0, 0, 0.0395], ["C", "1a", 0, 0, 0.1447], ["C", "1a", 0, 0, 0.25], ["C", "1a", 0, 0, 0.3553], ["C", "1a", 0, 0, 0.5659], ["C", "1a", 0, 0, 0.7238], ["C", "1a", 0, 0, 0.9342], ["C", "1b", "1/3", "2/3", 0.0922], ["C", "1b", "1/3", "2/3", 0.3028], ["C", "1b", "1/3", "2/3", 0.4607], ["C", "1b", "1/3", "2/3", 0.671], ["C", "1b", "1/3", "2/3", 0.7763], ["C", "1b", "1/3", "2/3", 0.8816], ["C", "1c", "2/3", "1/3", 0.1975], ["C", "1c", "2/3", "1/3", 0.4079], ["C", "1c", "2/3", "1/3", 0.5132], ["C", "1c", "2/3", "1/3", 0.6185], ["C", "1c", "2/3", "1/3", 0.8291], ["C", "1c", "2/3", "1/3", 0.987]], "relaxed_in": "r²SCAN", "starting_structure": "a measured one from the Crystallography Open Database"}, "values": {"band_gap_eV": 2.87, "gap_type": "indirect", "valence_top_at": "Γ", "conduction_bottom_at": "M", "least_direct_gap_eV": 4.1, "least_direct_gap_at": "near k = (0.5, 0, 0.27)", "band_gap_with_spin_orbit_eV": 2.87}, "measured": ["Measured on SiC (phase not stated): band gap 3.05 eV (one of several polytypes).", "Measured on SiC (8H, P63mc): band gap 2.86 eV (indirect, exciton gap).", "Measured on SiC (2H, P63mc): band gap 3.3 eV.", "Measured on SiC (3C, F-43m): smallest direct gap 6.0 eV (298 K).", "Measured on SiC (cubic, F-43m): smallest direct gap 6.0 eV (300 K)."], "ground_state": {"method": "r²SCAN", "program": "our DFT code", "energy_above_hull_meV_per_atom": 0, "band_gap_eV": 2.34, "magnetic_order": "none"}, "notes_on_the_results": {"notes": ["Spin–orbit coupling doesn't change the gap in r²SCAN on this structure, and so is taken not to change HSE06's.", "The remaining notes are on the crystal's structure and ground state.", "Another structure of this formula is level with the crystal within the error of its estimate. The estimate rests on a stored DFT result in VASP's r²SCAN, shifted by a fit to the scale of our DFT code's r²SCAN. Only the shift depends on a structure that a learned potential relaxed."]}, "run_times": {"this_property": ["Our DFT code, HSE06 single point with band energies (38 atoms, 64 k-points, bands at 1 k-point): 78 s on 16 vCPUs (AMD EPYC).", "Our DFT code, r²SCAN+SOC single point with band energies (38 atoms, 64 k-points, with a search for the band edges over many further k-points): 69 s on 16 vCPUs (AMD EPYC).", "Together these used 39 vCPU-minutes.", "Of these, the runs added for a study of the band edges with spin–orbit coupling (methods run: r²SCAN+SOC) used 18 vCPU-minutes.", "A calculation may also rest on runs that weren't added for it."]}}